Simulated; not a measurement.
{"formula": "CaPdTeO6", "space_group": "P-31c", "property": "orbital make-up of the electronic states", "method": {"name": "r²SCAN, with Löwdin's projections of the states", "program": "our DFT code", "known_error": "In our tests on 61 crystals, our DFT code and VASP agreed within 0.05 eV on a centre and 1 point on a share nine times in ten, but another choice of orbitals often changes a share by 10 to 60% of itself, and typically moves a centre by 0.1 eV, or by 0.3 for an early metal's d and 0.7 for a metal's p."}, "notes": ["Our DFT code projects the states on free atoms' orbitals, made orthogonal by Löwdin's method, and our own script averages over energy, so counts and shares are approximate.", "A shell's centre is the mean energy of the middle 80% of its filled states, over all its element's atoms, and its marks are the means around their 10% and 90% points. Its count includes its share of the bonds, so a formally empty shell has one too.", "What a shell has below the lowest energy that is counted, as in the 2s bands of N, O and F, is left out, so its count can be short.", "Energies are from the valence-band top, and states are counted down to −12 eV, or −17 for Te 5s. A shell may have gaps between its marks, so its centre is a mean and needn't be a level. Weight in a distant band can pull a mark far out, and the centre too.", "The shares of the highest filled and the lowest empty state are means over any states that are degenerate with them. Those within 0.3 eV can differ, since a flatter band nearby can outweigh that state.", "The rest of the states lies in shells that aren't named, such as most elements' outer s, or in no orbital, as between the atoms. Most metals' empty p shells aren't projected on, so their neighbours' counts and shares take in part of that weight.", "The empty d shell of Ca is projected on for the shares, and not for the counts.", "The d shell of Ca is wide enough to take in part of the neighbours' states, so its weight in the filled states can be too high.", "These states are calculated without spin–orbit coupling, which would split Te 5p.", "The remaining notes are on the crystal's structure and ground state.", "In our tests on compounds of Rh, Ir, Pd, Pt or Au with oxygen or a halogen, the gap in r²SCAN was typically 30 to 50% narrower than HSE06's, which may itself be too wide."], "values": {"filled_shells": {"Pd 4d": {"electrons_per_atom": 7.8, "centre_eV": -3.5, "lower_mark_eV": -6.1, "upper_mark_eV": -0.4}, "Te 5s": {"electrons_per_atom": 0.7, "centre_eV": -9.42, "lower_mark_eV": -9.6, "upper_mark_eV": -6.6}, "Te 5p": {"electrons_per_atom": 1.2, "centre_eV": -5.42, "lower_mark_eV": -6.4, "upper_mark_eV": -2.6}, "O 2p": {"electrons_per_atom": 5.0, "centre_eV": -2.69, "lower_mark_eV": -5.8, "upper_mark_eV": -0.6}}, "shares_within_0.3_eV_of_the_valence_band_top_percent": {"O 2p": 71, "Pd 4d": 26, "Ca 3d": 1, "Te 5p": 1, "the rest": 2}, "shares_within_0.3_eV_of_the_conduction_band_bottom_percent": {"O 2p": 45, "Pd 4d": 42, "Te 5p": 2, "Ca 3d": 2, "the rest": 8}, "shares_of_the_highest_filled_state_percent": {"O 2p": 73, "Pd 4d": 24, "Ca 3d": 1, "the rest": 1}, "shares_of_the_lowest_empty_state_percent": {"Pd 4d": 43, "O 2p": 42, "Ca 3d": 3, "Te 5p": 3, "the rest": 9}}, "structure": {"cell": {"a": 5.162, "c": 10.092}, "sites": [["Ca", "2b", 0, 0, 0], ["Pd", "2c", "1/3", "2/3", 0.25], ["Te", "2d", "2/3", "1/3", 0.25], ["O", "12i", 0.0092, 0.3695, 0.6432]], "relaxed_in": "r²SCAN", "starting_structure": "a calculated one from the Alexandria database"}, "ground_state": {"method": "r²SCAN", "program": "our DFT code", "energy_above_hull_meV_per_atom": 0, "magnetic_order": "none"}, "run_times": {"this_property": ["Our DFT code, r²SCAN single point with density of states, 2 runs (18 atoms, 108 k-points, 1,014-point k-mesh for the density of states): 18 to 19 s each on 16 vCPUs (AMD EPYC).", "Of these, the runs added for the analysis of the shells (methods run: r²SCAN) used 5.1 vCPU-minutes.", "Of these, the runs added for the analysis of the band edges (methods run: r²SCAN) used 4.8 vCPU-minutes.", "A calculation may also rest on runs that weren't added for it."]}}